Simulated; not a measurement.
{"property": "migration barrier of a dopant or an impurity", "host": "Ru", "host_structure": "hcp", "guest": "C", "defect": "interstitial C", "definition": "The highest point of the lowest path that was found on which the guest can travel without end in at least one direction, counted from the defect's lowest form (a form is a relaxed local minimum). As for diffusion in equilibrium, the path needn't pass through that form, though a guest that starts there has to get out of it first. The guest may take a host atom's site while that atom stays beside it (within 3.3 Å for the lowest form, unless the path has a lower one, and about 4.7 Å on the way). It leaves out the energy to form the defect, and any trapping at others.", "method": "Plane-wave PAW DFT in our DFT code, on the host's r²SCAN lattice, with the supercell fixed and all atoms free. Forms were relaxed from many starts and joined by climbing-image elastic bands, in r²SCAN at 420 eV, in 96 sites with 2×2×2 k-points. In all it took 19 relaxations and 15 bands in r²SCAN. r²SCAN's barrier is from single points on the deciding structures, at 520 eV with 4×4×4 k-points. It has no spin polarisation. There is no zero-point, thermal, spin–orbit or added dispersion term.", "known_errors": "r²SCAN missed 13 measured barriers of H, C, N and O in elemental metals by 0.18 eV on average (at worst 0.60 too high). No compound was checked. The search can miss a lower form or path. A second one, with other random starts and twice the effort, moved 3 of 97 barriers by over 0.1 eV. VASP, on the same structures, came within 0.02 eV of 18 r²SCAN barriers of closed-shell defects in hosts with a gap, on average, and 0.11 at worst.", "migration_barrier_eV": {"r2SCAN": 1.45}, "r2SCAN_barrier_is_for_travel": "along [0 0 1]", "directions": {"about": "These are r²SCAN's as relaxed, and those by extent count from form A. Directions and planes are in the conventional cell, and stand for their equivalents, which together may span more dimensions than one path does. All but the lowest had a lighter search, and so are upper bounds.", "r2SCAN_barriers_by_extent_of_travel_eV": {"along [0 0 1]": 1.35, "in all three dimensions": 1.41}}, "path": {"about": "Structures and energies here are r²SCAN's as relaxed, before the final single points, and energies count from form A. A letter stands for all of a form's copies by symmetry, and a hop may be taken either way. Up to five of the lowest forms are listed, with those on the path. Other atoms than those named may lie well off their sites.", "forms": {"A": {"r2SCAN_energy_eV": 0.0, "is": "C between the sites. Nearest to the guest are 6 Ru at 2.00 Å."}, "B": {"r2SCAN_energy_eV": 1.04, "is": "C between the sites. Nearest to the guest are 4 Ru at 1.84 to 1.88 Å."}}, "hops": [{"hop": 1, "between": ["A", "A"], "largest_moves": "C by 2.1 Å", "r2SCAN_energies_along_it_eV": [0.0, 0.6, 1.35, 0.99, 0.25, 0.0], "is_the_highest": true}], "a_sequence_of_hops_that_repeats": [1], "at_the_highest_saddle": "Nearest to the guest are 3 Ru at 1.83 Å."}, "r2SCAN_as_relaxed_by_sites_in_the_supercell_eV": {"96": 1.34}, "structures": {"about": "The cells are the host's r²SCAN ones. The atoms are those within 4.5 Å of the guest, in Å from it, as r²SCAN relaxed them. The saddle needn't lie beside the lowest form.", "space_group": "P6_3/mmc (194)", "conventional_cell_ang": [[2.704, 0.0, 0.0], [-1.352, 2.342, 0.0], [0.0, 0.0, 4.261]], "supercell_ang": [[10.817, 0.0, 0.0], [-5.408, 9.368, 0.0], [0.0, 0.0, 12.784]], "lowest_form": ["C 0.00 0.00 0.00", "Ru 0.00 -1.66 1.11", "Ru -1.44 -0.83 -1.11", "Ru 1.44 0.83 1.11", "Ru 0.00 1.66 -1.11", "Ru 1.44 -0.83 -1.11", "Ru -1.45 0.84 1.10", "Ru 2.73 -1.58 1.09", "Ru -2.73 1.58 -1.09", "Ru 0.00 -3.16 -1.08", "Ru -2.74 -1.58 1.08", "Ru 0.00 3.16 1.08", "Ru 2.74 1.58 -1.09", "Ru -1.36 -0.78 3.21", "Ru 0.00 -1.57 -3.21", "Ru 0.00 1.57 3.21", "Ru 1.36 0.79 -3.22", "Ru 1.36 -0.79 3.22", "Ru -1.36 0.79 -3.22", "Ru 1.34 -3.90 1.07", "Ru 4.04 0.79 1.07", "Ru -4.04 -0.79 -1.07", "Ru -1.34 3.90 -1.07", "Ru -1.35 -3.90 1.07", "Ru -2.70 -3.11 -1.07", "Ru 2.71 -3.11 -1.07", "Ru 4.05 -0.78 -1.07", "Ru 1.35 3.90 -1.07", "Ru 2.70 3.12 1.06", "Ru -4.05 0.79 1.07", "Ru -2.71 3.12 1.07", "Ru 2.71 -1.57 -3.23", "Ru -2.71 1.57 3.23"], "highest_saddle": ["C 0.00 0.00 0.00", "Ru -1.58 0.91 0.00", "Ru 1.59 0.91 0.00", "Ru 0.00 -1.83 0.00", "Ru 0.01 1.57 -2.13", "Ru 0.01 1.57 2.13", "Ru -1.36 -0.79 -2.13", "Ru -1.36 -0.79 2.13", "Ru 1.37 -0.79 -2.13", "Ru 1.37 -0.79 2.13", "Ru 0.00 3.17 0.00", "Ru -2.75 -1.59 0.00", "Ru 2.75 -1.59 0.00", "Ru -2.73 1.57 -2.17", "Ru -2.73 1.57 2.17", "Ru 2.74 1.57 2.17", "Ru 2.74 1.57 -2.17", "Ru 0.01 -3.16 2.17", "Ru 0.01 -3.16 -2.17", "Ru 2.72 3.16 0.00", "Ru -1.37 -3.93 0.00", "Ru 4.10 0.78 0.00", "Ru 1.37 -3.94 0.00", "Ru -2.72 3.16 0.00", "Ru -4.10 0.78 0.00"]}, "warnings_in_any_run_including_those_set_aside": {"cutoff_below_recommended": "The cutoff of 420 eV is below the recommended 500 eV.", "neb_end_point": "The last end point is at least 0.993 eV higher than another geometry on the same side of the energy maximum, so the barrier from this end point is underestimated."}, "run_times": ["a stretch of the search, which is many r²SCAN relaxations and elastic bands, in our DFT code, 3 runs (97 atoms): 2,670 to 6,283 s each on 16 vCPUs (AMD EPYC).", "r²SCAN single point, at the higher cutoff and on the finer mesh, in our DFT code, 3 runs (97 atoms): 229 to 241 s each on 16 vCPUs (AMD EPYC)."]}